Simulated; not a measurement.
{"formula": "Sc5Ir4Sn", "space_group": "P4/mmm", "property": "orbital make-up of the electronic states", "method": {"name": "r²SCAN, with Löwdin's projections of the states", "program": "our DFT code", "known_error": "In our tests on 61 crystals, our DFT code and VASP agreed within 0.05 eV on a centre and 1 point on a share nine times in ten, but another choice of orbitals often changes a share by 10 to 60% of itself, and typically moves a centre by 0.1 eV, or by 0.3 for an early metal's d and 0.7 for a metal's p."}, "notes": ["Our DFT code projects the states on free atoms' orbitals, made orthogonal by Löwdin's method, and our own script averages over energy, so counts and shares are approximate.", "A shell's centre is the mean energy of the middle 80% of its filled states, over all its element's atoms, and its marks are the means around their 10% and 90% points. Its count includes its share of the bonds, so a formally empty shell has one too.", "Energies are from the Fermi level, and states are counted down to −12 eV, or −17 for Sc 3d, Sn 5s and Sn 5p. A shell may have gaps between its marks, so its centre is a mean and needn't be a level. Weight in a distant band can pull a mark far out, and the centre too.", "Densities of states are of both spins, and are converged to about 5%, except beside narrow peaks and in dips. Those at the Fermi level are averaged over about 0.1 eV, so beside a steep edge they take in its tail.", "The rest of the states lies in shells that aren't named, such as most elements' outer s, or in no orbital, as between the atoms. Most metals' empty p shells aren't projected on, so their neighbours' counts and shares take in part of that weight.", "The d shell of Sc is wide enough to take in part of the neighbours' states, so its weight in the filled states and at the Fermi level can be too high.", "These states are calculated without spin–orbit coupling, which would split Ir 5d and Sn 5p."], "values": {"filled_shells": {"Sc 3d": {"electrons_per_atom": 1.9, "centre_eV": -2.8, "lower_mark_eV": -4.8, "upper_mark_eV": -0.7}, "Ir 5d": {"electrons_per_atom": 8.1, "centre_eV": -3.06, "lower_mark_eV": -4.4, "upper_mark_eV": -1.7}, "Sn 5s": {"electrons_per_atom": 1.5, "centre_eV": -7.68, "lower_mark_eV": -10.1, "upper_mark_eV": -3.0}, "Sn 5p": {"electrons_per_atom": 3.0, "centre_eV": -3.1, "lower_mark_eV": -6.9, "upper_mark_eV": -0.9}}, "states_at_the_fermi_level_per_eV_per_atom": 0.24, "mean_states_per_eV_per_atom_in_ranges_from_the_fermi_level": {"−1.5 to 0 eV": 0.4, "−0.3 to 0 eV": 0.29, "0 to 0.3 eV": 0.26, "0 to 1.5 eV": 0.69}, "shares_at_the_fermi_level_percent": {"Sc 3d": 45, "Ir 5d": 19, "Sn 5p": 10, "Sn 5s": 2, "the rest": 26}, "states_at_the_fermi_level_per_eV_per_atom_of_its_element": {"Sc 3d": 0.21, "Ir 5d": 0.11, "Sn 5s": 0.037, "Sn 5p": 0.23}}, "structure": {"cell": {"a": 3.151, "c": 18.039}, "sites": [["Sc", "1a", 0, 0, 0], ["Sc", "2g", 0, 0, 0.1836], ["Sc", "2g", 0, 0, 0.3687], ["Ir", "2h", 0.5, 0.5, 0.0921], ["Ir", "2h", 0.5, 0.5, 0.2785], ["Sn", "1d", 0.5, 0.5, 0.5]], "relaxed_in": "r²SCAN", "starting_structure": "a calculated one from the Alexandria database"}, "ground_state": {"method": "r²SCAN", "program": "our DFT code", "energy_above_hull_meV_per_atom": 17, "magnetic_order": "none"}, "notes_on_the_results": {"notes": ["Within 1.5 eV of the Fermi level the density of states, per eV and atom and averaged over about 0.1 eV, is highest (1.07) at +0.85 eV. Within 1.5 eV of the Fermi level it is lowest (0.23) at +0.10 eV."]}, "run_times": {"this_property": ["Our DFT code, r²SCAN single point with density of states (10 atoms, 363 k-points, 1,764-point k-mesh for the density of states): 17 s on 16 vCPUs (AMD EPYC)."]}}